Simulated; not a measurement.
{"formula": "TaNb6Ru", "space_group": "I4/mmm", "property": "optical response and colour of a metal", "method": {"name": "r²SCAN", "program": "dft", "known_error": "In our tests on 21 metals, its reflectance near 633 nm missed the measured one by 4 percentage points in the median, but by 19 to 28 in copper, TiN and AuAl₂, and in an earlier test by 38 in VN."}, "notes": ["The spectrum is that of independent particles, without local fields or spin–orbit coupling. The free electrons' damping isn't calculated, but taken as 0.1 eV. The transitions between bands are smeared by 0.1 eV, and their lifetimes, which would smooth peaks and dips, are left out.", "A reflectance is a flat surface's at normal incidence, and the colour is that of its mirror reflection in daylight. They and ε are means over polarisations. The film is free-standing and has that mean ε, and the sunlight is AM1.5G. The sphere is far smaller than the wavelength, and a value for a range is a mean over photon energy.", "The lowest plasmon is taken as the first energy at which ε₁ rises through zero with an ε₂ under 2, or under 5 if that zero is sharp. The strongest peak of energy loss can lie far higher. Over 8 eV ε₁ often grazes zero, so the plasmon can be many eV wide, and another zero could have counted. Its energy hasn't been tested against measurement."], "structure": {"cell": {"a": 4.606, "c": 13.072}, "sites": [["Ta", "2a", 0, 0, 0], ["Nb", "4e", 0, 0, 0.246], ["Nb", "8g", 0, 0.5, 0.1228], ["Ru", "2b", 0, 0, 0.5]], "relaxed_in": "r²SCAN", "starting_structure": "a calculated one from the Alexandria database"}, "values": {"unscreened_plasma_energy_of_free_electrons_eV": 6.19, "least_unscreened_plasma_energy_over_polarisations_eV": 5.02, "polarisation_of_plasmon_and_onset": "across c", "lowest_plasmon_eV": 11.6, "interband_onset_eV": null, "reflectance_percent": {"450 nm": 60, "550 nm": 64, "633 nm": 64, "650 nm": 64}, "permittivity_at_633_nm": {"ε1": -7.0, "ε2": 30}, "interband_ε2": {"0.5 eV": 112, "0.75 eV": 85, "1 eV": 55, "1.25 eV": 39, "1.5 eV": 35, "2 eV": 29, "3 eV": 18, "5 eV": 18}, "plasmonic_quality_−ε1/ε2_at_633_nm": 0.23, "colour_CIELAB": {"L*": 84, "a*": -1, "b*": 3, "C*": 4}, "sunlight_absorbed_by_an_opaque_piece_percent": 31, "daylight_through_a_10_nm_film_percent": 15, "width_of_hyperbolic_range_eV": 0.0, "absorption_of_a_small_sphere_in_water_um2_per_um3": {"400 to 700 nm": 11, "700 to 1350 nm": 3.2}, "mean_interband_ε2_from_800_to_2500_nm": 62}, "ground_state": {"method": "r²SCAN", "program": "dft", "energy_above_hull_meV_per_atom": 29, "magnetic_order": "none"}, "notes_on_the_results": {"notes": ["The free electrons' plasma energy is 6.19 eV (6.7 across c and 5.0 along c). The plasmon is given for light polarised across c, where the crystal conducts best. That polarisation's ε₁ first rises through zero at 3.79 eV, but with an ε₂ of 14 that is too damped to count as a plasmon. The lowest zero that is sharp, or has little loss, is the plasmon at 11.60 eV.", "Up to 8 eV, the mean ε₂ of the transitions between bands has a local peak of 20 at 4.7 eV. For light polarised across c, the ε₂ of the transitions between bands is already over 1 at 0.3 eV, the lowest energy that is looked at, so no onset is given. A clear window, in which it stays under 1 just above the plasmon, is looked for only where the plasmon lies under 5 eV.", "The absorption of a small sphere of it in water has no strong, clear peak between 0.5 and 5 eV, but rises to 27 μm² per μm³ by 5 eV. The sphere's plasmon needs ε₁ near −3.5 and a small ε₂.", "From 3.98 eV to 4.48 eV, ε₁ is negative for one polarisation and positive for another, and that is the widest of several such stretches. But to count as hyperbolic it has to be larger in size than ε₂ in both, and no such range is 0.05 eV wide. Within that stretch it comes nearest at 4.30 eV, where ε is 0.84 + 17i across c and −0.86 + 15i along c."]}, "run_times": {"this_property": ["r²SCAN single point with independent-particle optics (8 atoms, 512 k-points, 138 bands, k·p interpolation between the k-points): 71 s on 4 vCPUs (AMD EPYC)."]}}